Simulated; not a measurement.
{"material": "Au(001) on MoC(10−11) (tungsten carbide structure)", "family": "metal films on conducting carbides and nitrides", "design": {"metal": "Au(001)", "substrate": "MoC(10-11)"}, "interface": "Au(001) on MoC(10−11) (tungsten carbide structure)", "metal_structure": "fcc", "model": "A clean film on a clean face, at 0 K. It is strained to a common cell with at least six of its atoms to a layer, and never to a smaller one or a multiple of that, even where the two lattices match, so it usually meets the face at many different sites. The work of adhesion is the work to part them, or twice the metal's surface energy if that is less. The contact angle follows from it by the Young–Dupré equation.", "method": "r²SCAN+rVV10 with PAW at 450 eV, in the DFT code. The learned potential PET-MAD searched for the face's reconstruction and the film's placing, and DFT relaxed the lowest that it found, with the ceramic's lower half held and the film's outer layers rigid. There is no dipole correction. Each material's crystal and surface energy, and an insulator's band edges, were calculated once beforehand, and aren't among this design's timed runs.", "check_against_measurements": {"summary": "The work of adhesion was compared with published wetting, mostly read at second hand (Samsonov 1980, Xiao 1996, Nicholas 1998, Frage 2002, and others). Nearly all is of liquid drops, whose works were divided by 0.78, the median ratio of the liquids' measured tensions to the calculated surface energies. Only six pairs on these crystals were scored, too few for a verdict. Changes between Ag, Cu, Co and Ni on TiN were 0.89 J/m² off, against 1.68 for predicting none. The one change of substrate was 2.7 J/m² off, against a single doubtful angle for Co on ZrN, so the least change is supported only for a change of metal. On TiN and TiC, Ag, Cu, Co and Sn came out 0.5 to 1.2 J/m² too high. Pairs that reacted in the laboratory or were disputed were left out, though some are allowed here, such as Co on TiC. The angle was not scored, and the height is unchecked. Those six are all on the rock salt structure. Two that were found later, Cu on Mo₂C and Ag on Ti₂SnC, were missed by 0.1 and 0.2 J/m². The second was calculated to wet fully, so its value is just twice silver's surface energy. The other structures are unchecked, as are films of Sb, Bi and compounds.", "properties": {"work of adhesion": {"bar": "missed, with an error in a change of 1.30 J/m² where at most 0.45 was allowed, on 4 independent changes where 8 were needed", "least_change_taken_as_resolved": "1.5 J/m²"}}}, "caution": "Some of these results are doubtful; see the notes after them.", "work_of_adhesion_J_per_m2": 2.79, "work_to_part_J_per_m2": 2.97, "work_to_part_before_sides_relax_J_per_m2": 3.46, "work_to_part_by_PET_MAD_J_per_m2": 2.12, "given_back_as_sides_relax_J_per_m2": {"film": 0.33, "ceramic": 0.16}, "contact_angle_degrees": 0, "metal_surface_energy_J_per_m2": 1.39, "ceramic_surface_energy_mean_of_both_faces_J_per_m2": 3.87, "first_layer_above_highest_ceramic_atom_angstrom": 2.12, "first_layer_to_nearest_ceramic_atom": {"Au–C": {"least_angstrom": 2.28, "mean_angstrom": 2.88, "film_atoms": 12, "film_atoms_near_the_least": 3, "near_means_within_angstrom": 0.35}, "Au–Mo": {"least_angstrom": 2.63, "mean_angstrom": 2.77, "film_atoms": 12, "film_atoms_near_the_least": 12, "near_means_within_angstrom": 0.35}}, "in_the_top_angstrom_of_a_cell_of_the_bare_face": "1 Mo and 1 C", "area_angstrom2": 98.8, "film_principal_strains": [0.0025, -0.0235], "angle_as_laid_between_film_shortest_in_plane_bond_and_face_shortest_repeat_degrees": 40.9, "k_mesh": [5, 2, 1], "crystals": ["MoC is indexed in P-6m2, with a = 2.906 Å, c = 2.815 Å, as DFT relaxed it. It started from the Materials Project's entry mp-2305, which PET-MAD relaxed first."], "structure_relaxed_by_PET_MAD": {"cell_angstrom": [[-5.089, 2.712, 0.0], [-5.875, -16.273, 0.0], [0.0, 0.0, 27.489]], "elements": ["C", "C", "C", "C", "C", "C", "C", "C", "C", "Mo", "Mo", "Mo", "Mo", "Mo", "Mo", "Mo", "Mo", "Mo", "C", "C", "C", "C", "C", "C", "C", "C", "C", "Mo", "Mo", "Mo", "Mo", "Mo", "Mo", "Mo", "Mo", "Mo", "C", "C", "C", "C", "C", "C", "C", "C", "C", "Mo", "Mo", "Mo", "Mo", "Mo", "Mo", "Mo", "Mo", "Mo", "C", "C", "C", "C", "C", "C", "C", "C", "C", "Mo", "Mo", "Mo", "Mo", "Mo", "Mo", "Mo", "Mo", "Mo", "C", "C", "C", "C", "C", "C", "C", "C", "C", "Mo", "Mo", "Mo", "Mo", "Mo", "Mo", "Mo", "Mo", "Mo", "Au", "Au", "Au", "Au", "Au", "Au", "Au", "Au", "Au", "Au", "Au", "Au", "Au", "Au", "Au", "Au", "Au", "Au", "Au", "Au", "Au", "Au", "Au", "Au", "Au", "Au", "Au", "Au", "Au", "Au", "Au", "Au", "Au", "Au", "Au", "Au", "Au", "Au", "Au", "Au", "Au", "Au", "Au", "Au", "Au", "Au", "Au", "Au"], "positions_angstrom": [[-9.961, -13.174, 5.5], [-6.959, -10.462, 5.5], [-5.915, -13.174, 5.5], [-8.002, -7.75, 5.5], [-5.0, -5.038, 5.5], [-3.956, -7.75, 5.5], [-6.044, -2.326, 5.5], [-3.042, 0.386, 5.5], [-1.998, -2.326, 5.5], [-7.793, -12.34, 5.746], [-4.791, -9.628, 5.746], [-8.837, -9.628, 5.746], [-5.834, -6.916, 5.746], [-2.832, -4.204, 5.746], [-6.878, -4.204, 5.746], [-3.876, -1.492, 5.746], [-6.749, -15.053, 5.746], [-4.92, 1.22, 5.746], [-8.786, -11.166, 7.317], [-5.784, -8.454, 7.317], [-4.741, -11.166, 7.317], [-6.828, -5.742, 7.317], [-3.826, -3.03, 7.317], [-2.782, -5.742, 7.317], [-4.869, -0.317, 7.317], [-7.743, -13.878, 7.317], [-0.824, -0.317, 7.317], [-9.787, -13.108, 7.6], [-6.785, -10.396, 7.6], [-5.741, -13.108, 7.6], [-7.828, -7.683, 7.6], [-4.826, -4.971, 7.6], [-3.783, -7.683, 7.6], [-5.87, -2.259, 7.6], [-2.868, 0.453, 7.6], [-1.824, -2.259, 7.6], [-5.682, -14.641, 9.179], [-7.77, -9.217, 9.179], [-6.726, -11.929, 9.179], [-3.724, -9.217, 9.179], [-5.811, -3.793, 9.179], [-4.767, -6.505, 9.179], [-1.765, -3.793, 9.179], [-3.852, 1.631, 9.179], [-2.809, -1.081, 9.179], [-8.735, -11.142, 9.493], [-5.731, -8.432, 9.494], [-4.683, -11.141, 9.489], [-6.775, -5.72, 9.496], [-3.771, -3.011, 9.495], [-2.724, -5.72, 9.493], [-4.815, -0.298, 9.495], [-7.691, -13.857, 9.493], [-0.766, -0.295, 9.49], [-8.655, -12.667, 11.096], [-5.655, -9.945, 11.067], [-4.605, -12.678, 11.059], [-6.693, -7.245, 11.106], [-3.692, -4.528, 11.065], [-2.643, -7.259, 11.071], [-4.727, -1.826, 11.1], [-1.74, 0.899, 11.067], [-0.683, -1.835, 11.072], [-5.598, -14.602, 11.395], [-7.68, -9.172, 11.394], [-6.643, -11.889, 11.355], [-3.634, -9.182, 11.398], [-5.718, -3.762, 11.398], [-4.684, -6.477, 11.364], [-1.666, -3.763, 11.4], [-3.764, 1.669, 11.392], [-2.715, -1.051, 11.363], [-10.621, -13.415, 12.923], [-7.594, -10.705, 12.866], [-6.562, -13.404, 12.868], [-8.65, -7.988, 12.92], [-5.634, -5.296, 12.874], [-4.598, -7.989, 12.882], [-6.68, -2.584, 12.931], [-3.675, 0.132, 12.864], [-2.619, -2.57, 12.878], [-8.534, -12.617, 13.264], [-5.606, -9.967, 13.229], [-4.576, -12.61, 13.207], [-6.569, -7.199, 13.296], [-3.642, -4.572, 13.217], [-2.623, -7.214, 13.231], [-4.576, -1.788, 13.28], [-1.707, 0.872, 13.224], [-0.636, -1.798, 13.235], [-7.213, -5.622, 15.646], [-8.795, -8.008, 15.319], [-11.51, -9.149, 15.25], [-10.724, -13.377, 15.216], [-13.264, -14.651, 15.424], [-15.002, -17.001, 15.589], [-9.504, -3.693, 15.374], [-11.197, -6.13, 15.648], [-14.266, -8.297, 15.556], [-8.112, -14.225, 15.587], [-10.932, -16.558, 15.605], [-12.621, -18.863, 15.217], [-5.329, -4.676, 17.759], [-6.686, -7.195, 17.853], [-8.057, -9.704, 17.758], [-9.392, -12.375, 17.829], [-11.072, -14.641, 17.705], [-12.673, -17.026, 17.694], [-7.856, -3.331, 17.703], [-9.215, -5.79, 17.719], [-10.537, -8.254, 17.703], [-11.79, -10.783, 17.783], [-13.53, -13.152, 17.816], [-15.1, -15.519, 17.821], [-7.291, -5.236, 19.939], [-8.695, -7.722, 19.939], [-10.098, -10.208, 19.939], [-11.501, -12.694, 19.939], [-12.905, -15.18, 19.939], [-14.308, -17.667, 19.939], [-9.836, -3.88, 19.939], [-11.239, -6.366, 19.939], [-12.643, -8.852, 19.939], [-8.957, -14.05, 19.939], [-10.36, -16.537, 19.939], [-11.763, -19.023, 19.939], [-5.317, -4.671, 21.989], [-6.721, -7.157, 21.989], [-8.124, -9.643, 21.989], [-9.527, -12.129, 21.989], [-10.931, -14.616, 21.989], [-12.334, -17.102, 21.989], [-7.862, -3.315, 21.989], [-9.265, -5.801, 21.989], [-10.669, -8.287, 21.989], [-12.072, -10.773, 21.989], [-13.475, -13.259, 21.989], [-14.879, -15.746, 21.989]]}, "structure_relaxed_by_DFT": {"cell_angstrom": [[-5.089, 2.712, 0.0], [-5.875, -16.273, 0.0], [0.0, 0.0, 27.489]], "elements": ["C", "C", "C", "C", "C", "C", "C", "C", "C", "Mo", "Mo", "Mo", "Mo", "Mo", "Mo", "Mo", "Mo", "Mo", "C", "C", "C", "C", "C", "C", "C", "C", "C", "Mo", "Mo", "Mo", "Mo", "Mo", "Mo", "Mo", "Mo", "Mo", "C", "C", "C", "C", "C", "C", "C", "C", "C", "Mo", "Mo", "Mo", "Mo", "Mo", "Mo", "Mo", "Mo", "Mo", "C", "C", "C", "C", "C", "C", "C", "C", "C", "Mo", "Mo", "Mo", "Mo", "Mo", "Mo", "Mo", "Mo", "Mo", "C", "C", "C", "C", "C", "C", "C", "C", "C", "Mo", "Mo", "Mo", "Mo", "Mo", "Mo", "Mo", "Mo", "Mo", "Au", "Au", "Au", "Au", "Au", "Au", "Au", "Au", "Au", "Au", "Au", "Au", "Au", "Au", "Au", "Au", "Au", "Au", "Au", "Au", "Au", "Au", "Au", "Au", "Au", "Au", "Au", "Au", "Au", "Au", "Au", "Au", "Au", "Au", "Au", "Au", "Au", "Au", "Au", "Au", "Au", "Au", "Au", "Au", "Au", "Au", "Au", "Au"], "positions_angstrom": [[-9.961, -13.174, 5.5], [-6.959, -10.462, 5.5], [-5.915, -13.174, 5.5], [-8.002, -7.75, 5.5], [-5.0, -5.038, 5.5], [-3.956, -7.75, 5.5], [-6.044, -2.326, 5.5], [-3.042, 0.386, 5.5], [-1.998, -2.326, 5.5], [-7.793, -12.34, 5.746], [-4.791, -9.628, 5.746], [-8.837, -9.628, 5.746], [-5.834, -6.916, 5.746], [-2.832, -4.204, 5.746], [-6.878, -4.204, 5.746], [-3.876, -1.492, 5.746], [-6.749, -15.053, 5.746], [-4.92, 1.22, 5.746], [-8.786, -11.166, 7.317], [-5.784, -8.454, 7.317], [-4.741, -11.166, 7.317], [-6.828, -5.742, 7.317], [-3.826, -3.03, 7.317], [-2.782, -5.742, 7.317], [-4.869, -0.317, 7.317], [-7.743, -13.878, 7.317], [-0.824, -0.317, 7.317], [-9.787, -13.108, 7.6], [-6.785, -10.396, 7.6], [-5.741, -13.108, 7.6], [-7.828, -7.683, 7.6], [-4.826, -4.971, 7.6], [-3.783, -7.683, 7.6], [-5.87, -2.259, 7.6], [-2.868, 0.453, 7.6], [-1.824, -2.259, 7.6], [-5.682, -14.641, 9.179], [-7.77, -9.217, 9.179], [-6.726, -11.929, 9.179], [-3.724, -9.217, 9.179], [-5.811, -3.793, 9.179], [-4.767, -6.505, 9.179], [-1.765, -3.793, 9.179], [-3.852, 1.631, 9.179], [-2.809, -1.081, 9.179], [-8.739, -11.144, 9.489], [-5.737, -8.435, 9.493], [-4.691, -11.143, 9.485], [-6.781, -5.723, 9.494], [-3.775, -3.013, 9.491], [-2.731, -5.724, 9.486], [-4.818, -0.299, 9.492], [-7.695, -13.859, 9.489], [-0.772, -0.298, 9.485], [-8.677, -12.676, 11.087], [-5.677, -9.955, 11.069], [-4.629, -12.681, 11.056], [-6.717, -7.252, 11.103], [-3.714, -4.538, 11.061], [-2.67, -7.263, 11.068], [-4.748, -1.832, 11.092], [-1.761, 0.887, 11.065], [-0.708, -1.839, 11.067], [-5.628, -14.617, 11.371], [-7.712, -9.187, 11.375], [-6.677, -11.902, 11.336], [-3.666, -9.192, 11.38], [-5.748, -3.776, 11.375], [-4.716, -6.489, 11.343], [-1.697, -3.774, 11.376], [-3.792, 1.655, 11.371], [-2.747, -1.064, 11.344], [-10.666, -13.436, 12.883], [-7.641, -10.721, 12.833], [-6.606, -13.423, 12.835], [-8.7, -8.007, 12.897], [-5.675, -5.31, 12.844], [-4.639, -8.004, 12.853], [-6.725, -2.6, 12.893], [-3.716, 0.119, 12.836], [-2.662, -2.587, 12.85], [-8.565, -12.628, 13.234], [-5.648, -9.984, 13.206], [-4.625, -12.628, 13.176], [-6.593, -7.207, 13.272], [-3.671, -4.586, 13.185], [-2.657, -7.217, 13.204], [-4.619, -1.803, 13.244], [-1.731, 0.859, 13.198], [-0.67, -1.803, 13.197], [-7.269, -5.657, 15.59], [-8.828, -8.04, 15.238], [-11.57, -9.194, 15.199], [-10.791, -13.359, 15.201], [-13.345, -14.659, 15.304], [-15.065, -16.997, 15.519], [-9.577, -3.702, 15.277], [-11.243, -6.126, 15.605], [-14.293, -8.327, 15.494], [-8.205, -14.242, 15.53], [-10.961, -16.56, 15.551], [-12.653, -18.858, 15.171], [-5.358, -4.679, 17.661], [-6.714, -7.191, 17.799], [-8.1, -9.7, 17.661], [-9.502, -12.328, 17.777], [-11.043, -14.707, 17.64], [-12.654, -17.091, 17.62], [-7.912, -3.356, 17.588], [-9.25, -5.786, 17.632], [-10.558, -8.235, 17.592], [-11.897, -10.718, 17.709], [-13.464, -13.198, 17.719], [-15.053, -15.548, 17.751], [-7.291, -5.236, 19.789], [-8.695, -7.722, 19.789], [-10.098, -10.208, 19.789], [-11.502, -12.694, 19.789], [-12.905, -15.18, 19.789], [-14.308, -17.666, 19.789], [-9.836, -3.88, 19.789], [-11.24, -6.366, 19.789], [-12.643, -8.852, 19.789], [-8.957, -14.05, 19.789], [-10.36, -16.536, 19.789], [-11.764, -19.022, 19.789], [-5.317, -4.671, 21.839], [-6.721, -7.157, 21.839], [-8.124, -9.643, 21.839], [-9.527, -12.129, 21.839], [-10.931, -14.615, 21.839], [-12.334, -17.101, 21.839], [-7.862, -3.315, 21.839], [-9.265, -5.801, 21.839], [-10.669, -8.287, 21.839], [-12.072, -10.773, 21.839], [-13.476, -13.259, 21.839], [-14.879, -15.745, 21.839]]}, "work_of_adhesion_is_capped": "The calculated work to part is larger than the metal's own work of cohesion, so the work of adhesion is the latter. The work to part is the interface's, and a margin of under about 0.1 J/m² doesn't settle which would break first.", "notes_on_the_results": {"warnings": ["The first layer's atoms have moved sideways against one another by 0.9 Å in rms, so that layer has turned or rearranged under the rest of the film, and the results are for that structure. In PET-MAD this placing takes 2.12 J/m² to part, against a median of 2.12 for all 16."]}, "run_times": ["search of a film's placings with PET-MAD (138 atoms): 122 s on 16 vCPUs (AMD EPYC).", "r²SCAN+rVV10 relaxation of a slab, 5 runs (48 to 138 atoms): 56 to 826 s each on 16 vCPUs (AMD EPYC)."]}